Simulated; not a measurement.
{"material": "amorphous Mg₀.₇Hf₀.₃O₁.₃ on 4H-SiC", "family": "amorphous insulators on GaN and silicon carbide", "design": {"channel": "4H-SiC", "host": "Mg", "guest": "Hf", "share": 0.3, "nitrogen": 0}, "what": "one periodic stack of amorphous Mg₀.₇Hf₀.₃O₁.₃ and 4H-SiC(0001), with two interfaces", "formula": "Hf14Mg33C120H24O73Si120", "method": "Quenched from the melt with the learned potential PET-MAD, and partly relaxed in r²SCAN with the channel's inner planes held. The barriers use this stack's line-up, HSE06 edges for the channel, and dielectric-dependent PBE0 edges for the vibrating glass. The channel is two mirrored halves, whose backs are capped with hydrogen and face each other across a gap.", "check_against_measurements": {"summary": "Barriers for holes were compared with 18 photoemission values from three groups, mostly of simple oxides on GaN. A change of insulator within one group's values was 0.63 eV off, against 1.03 eV for predicting no change, but among the metal oxides alone it was hardly better than predicting no change. Barriers for electrons failed the same check (1.6 eV off, no better than no change), and oxynitrides, the interface's own dipole and the other properties are unchecked.", "properties": {"barrier for holes": {"bar": "missed, with an error in a change of 0.63 eV, where 0.5 was allowed and predicting no change gives 1.03", "least_change_taken_as_resolved": "0.65 eV"}}, "failed": {"barrier for electrons": "an error in a change of 1.63 eV, against a bar of 0.50 and 1.60 for predicting no change"}}, "known_limit": "Against 12 measured cases on GaN and SiC, ten of this method's conduction edges were within about 0.8 eV, as often high as low. MgO's was about 3 eV too low, and that of an oxide of Al and Ti 1.5 eV too high. So a change in the barrier for electrons between insulators was no better than predicting none.", "caveats": ["By our own rule, a cell is partly crystallised if its cations' strongest Bragg peak is over half a perfect crystal's. Glassy ones have 0.15 to 0.4 of it, and some lie between.", "The hybrid's gaps of these glasses can miss those of real films by about 2 eV either way. Silica's is 9.9 eV against a measured 8.9 (Afanas'ev and Stesmans, 2000), and MgO's barriers on GaN are 2.3 eV for holes and 0.1 for electrons, against a measured 1.2 and 2.8 (Supardan and colleagues, 2019)."], "why_null": "On GaN, this method put the conduction edge about 3 eV too low for MgO, and 1.5 eV too high for an oxide of Al and Ti, so it gives no barrier for electrons for insulators like those.", "quench_ps": 13.8, "partly_crystallised": false, "strongest_bragg_peak_of_the_cations": 0.33, "barriers_ev": {"electrons": null, "holes": 2.517}, "r2scan_gap_at_one_k_point_ev": 2.387, "largest_force_left_ev_angstrom": 0.053, "structure_from_learned_potential": {"lattice_angstrom": [[9.228, 5.328, 0.0], [-9.228, 5.328, 0.0], [0.0, 0.0, 45.574]], "sites_fractional": [["Si", 0.0027, 0.506, 0.6015], ["Si", 0.1691, 0.8367, 0.6022], ["Si", 0.0005, 0.0042, 0.6027], ["Si", 0.1684, 0.3356, 0.6017], ["Si", 0.3335, 0.6701, 0.6015], ["Si", 0.3336, 0.1693, 0.6021], ["Si", 0.5024, 0.5025, 0.6009], ["Si", 0.6702, 0.8386, 0.6008], ["Si", 0.5017, 0.0056, 0.6029], ["Si", 0.6677, 0.3359, 0.602], ["Si", 0.8346, 0.6687, 0.6014], ["Si", 0.8349, 0.1703, 0.6012], ["C", 0.1677, 0.6704, 0.5875], ["C", 0.3341, 0.0031, 0.5882], ["C", 0.168, 0.1693, 0.588], ["C", 0.335, 0.5027, 0.588], ["C", 0.5011, 0.8373, 0.5886], ["C", 0.5009, 0.3348, 0.5881], ["C", 0.668, 0.6694, 0.5874], ["C", 0.8355, 0.0044, 0.5873], ["C", 0.6683, 0.1701, 0.5879], ["C", 0.8344, 0.5017, 0.5878], ["C", 0.0017, 0.8367, 0.5887], ["C", 0.0024, 0.3379, 0.5882], ["Si", 0.1666, 0.6673, 0.5461], ["Si", 0.3334, 0.0005, 0.5465], ["Si", 0.1668, 0.1669, 0.5464], ["Si", 0.3334, 0.5003, 0.5462], ["Si", 0.5001, 0.8343, 0.5465], ["Si", 0.5, 0.3332, 0.5463], ["Si", 0.6668, 0.6671, 0.546], ["Si", 0.8338, 0.0008, 0.5461], ["Si", 0.6667, 0.1671, 0.5463], ["Si", 0.8334, 0.5, 0.5462], ["Si", 0.0005, 0.8341, 0.5466], ["Si", 0.0004, 0.3341, 0.5463], ["C", 0.1667, 0.5, 0.5324], ["C", 0.3333, 0.8333, 0.5324], ["C", 0.1667, 1.0, 0.5324], ["C", 0.3333, 0.3333, 0.5324], ["C", 0.5, 0.6667, 0.5324], ["C", 0.5, 0.1667, 0.5324], ["C", 0.6667, 0.5, 0.5324], ["C", 0.8333, 0.8333, 0.5324], ["C", 0.6667, 1.0, 0.5324], ["C", 0.8333, 0.3333, 0.5324], ["C", 0.0, 0.6667, 0.5324], ["C", 0.0, 0.1667, 0.5324], ["Si", 0.1667, 0.5, 0.4908], ["Si", 0.3333, 0.8333, 0.4908], ["Si", 0.1667, 1.0, 0.4908], ["Si", 0.3333, 0.3333, 0.4908], ["Si", 0.5, 0.6667, 0.4908], ["Si", 0.5, 0.1667, 0.4908], ["Si", 0.6667, 0.5, 0.4908], ["Si", 0.8333, 0.8333, 0.4908], ["Si", 0.6667, 1.0, 0.4908], ["Si", 0.8333, 0.3333, 0.4908], ["Si", 0.0, 0.6667, 0.4908], ["Si", 0.0, 0.1667, 0.4908], ["C", 0.1667, 0.6667, 0.477], ["C", 0.3333, 0.0, 0.477], ["C", 0.1667, 0.1667, 0.477], ["C", 0.3333, 0.5, 0.477], ["C", 0.5, 0.8333, 0.477], ["C", 0.5, 0.3333, 0.477], ["C", 0.6667, 0.6667, 0.477], ["C", 0.8333, 0.0, 0.477], ["C", 0.6667, 0.1667, 0.477], ["C", 0.8333, 0.5, 0.477], ["C", 0.0, 0.8333, 0.477], ["C", 0.0, 0.3333, 0.477], ["Si", 0.1667, 0.6667, 0.4356], ["Si", 0.3333, 0.0, 0.4356], ["Si", 0.1667, 0.1667, 0.4356], ["Si", 0.3333, 0.5, 0.4356], ["Si", 0.5, 0.8333, 0.4356], ["Si", 0.5, 0.3333, 0.4356], ["Si", 0.6667, 0.6667, 0.4356], ["Si", 0.8333, 0.0, 0.4356], ["Si", 0.6667, 0.1667, 0.4356], ["Si", 0.8333, 0.5, 0.4356], ["Si", 0.0, 0.8333, 0.4356], ["Si", 0.0, 0.3333, 0.4356], ["C", 1.0, 0.5, 0.4219], ["C", 0.1667, 0.8333, 0.4219], ["C", 0.0, 0.0, 0.4219], ["C", 0.1667, 0.3333, 0.4219], ["C", 0.3333, 0.6667, 0.4219], ["C", 0.3333, 0.1667, 0.4219], ["C", 0.5, 0.5, 0.4219], ["C", 0.6667, 0.8333, 0.4219], ["C", 0.5, 1.0, 0.4219], ["C", 0.6667, 0.3333, 0.4219], ["C", 0.8333, 0.6667, 0.4219], ["C", 0.8333, 0.1667, 0.4219], ["Si", 1.0, 0.5, 0.3803], ["Si", 0.1667, 0.8333, 0.3803], ["Si", 0.0, 0.0, 0.3803], ["Si", 0.1667, 0.3333, 0.3803], ["Si", 0.3333, 0.6667, 0.3803], ["Si", 0.3333, 0.1667, 0.3803], ["Si", 0.5, 0.5, 0.3803], ["Si", 0.6667, 0.8333, 0.3803], ["Si", 0.5, 1.0, 0.3803], ["Si", 0.6667, 0.3333, 0.3803], ["Si", 0.8333, 0.6667, 0.3803], ["Si", 0.8333, 0.1667, 0.3803], ["C", 0.1667, 0.6667, 0.3665], ["C", 0.3333, 0.0, 0.3665], ["C", 0.1667, 0.1667, 0.3665], ["C", 0.3333, 0.5, 0.3665], ["C", 0.5, 0.8333, 0.3665], ["C", 0.5, 0.3333, 0.3665], ["C", 0.6667, 0.6667, 0.3665], ["C", 0.8333, 0.0, 0.3665], ["C", 0.6667, 0.1667, 0.3665], ["C", 0.8333, 0.5, 0.3665], ["C", 0.0, 0.8333, 0.3665], ["C", 0.0, 0.3333, 0.3665], ["H", 0.1667, 0.6667, 0.343], ["H", 0.3333, 0.0, 0.343], ["H", 0.1667, 0.1667, 0.343], ["H", 0.3333, 0.5, 0.343], ["H", 0.5, 0.8333, 0.343], ["H", 0.5, 0.3333, 0.343], ["H", 0.6667, 0.6667, 0.343], ["H", 0.8333, 0.0, 0.343], ["H", 0.6667, 0.1667, 0.343], ["H", 0.8333, 0.5, 0.343], ["H", 0.0, 0.8333, 0.343], ["H", 0.0, 0.3333, 0.343], ["Si", 0.0033, 0.5013, 0.9996], ["Si", 0.1682, 0.836, 0.9995], ["Si", 0.9985, 0.0005, 0.9984], ["Si", 0.1651, 0.3313, 0.9988], ["Si", 0.3338, 0.6707, 0.0], ["Si", 0.3337, 0.1683, 0.9997], ["Si", 0.5032, 0.5033, 0.0016], ["Si", 0.6676, 0.8341, 0.001], ["Si", 0.4976, 0.0007, 0.0005], ["Si", 0.6695, 0.3369, 0.9999], ["Si", 0.8358, 0.6681, 0.0], ["Si", 0.8339, 0.1671, 0.0008], ["C", 0.168, 0.6689, 0.0136], ["C", 0.3333, 0.0024, 0.0138], ["C", 0.1659, 0.1666, 0.0128], ["C", 0.3323, 0.5007, 0.0127], ["C", 0.5003, 0.8348, 0.0138], ["C", 0.5012, 0.335, 0.0136], ["C", 0.6687, 0.668, 0.0144], ["C", 0.8339, 0.0004, 0.014], ["C", 0.6659, 0.1674, 0.0136], ["C", 0.8363, 0.5018, 0.0137], ["C", 0.0014, 0.836, 0.013], ["C", 0.0021, 0.3341, 0.0135], ["Si", 0.1668, 0.6671, 0.0552], ["Si", 0.3331, 0.0005, 0.0553], ["Si", 0.1661, 0.1664, 0.0548], ["Si", 0.3325, 0.4999, 0.055], ["Si", 0.4999, 0.8336, 0.0554], ["Si", 0.5003, 0.3335, 0.0553], ["Si", 0.6673, 0.6669, 0.0557], ["Si", 0.8337, 1.0, 0.0553], ["Si", 0.6664, 0.1667, 0.0552], ["Si", 0.834, 0.5004, 0.0551], ["Si", 0.0004, 0.8341, 0.0548], ["Si", 0.0007, 0.3335, 0.0551], ["C", 0.1667, 0.5, 0.0689], ["C", 0.3333, 0.8333, 0.0689], ["C", 0.1667, 1.0, 0.0689], ["C", 0.3333, 0.3333, 0.0689], ["C", 0.5, 0.6667, 0.0689], ["C", 0.5, 0.1667, 0.0689], ["C", 0.6667, 0.5, 0.0689], ["C", 0.8333, 0.8333, 0.0689], ["C", 0.6667, 1.0, 0.0689], ["C", 0.8333, 0.3333, 0.0689], ["C", 0.0, 0.6667, 0.0689], ["C", 0.0, 0.1667, 0.0689], ["Si", 0.1667, 0.5, 0.1105], ["Si", 0.3333, 0.8333, 0.1105], ["Si", 0.1667, 1.0, 0.1105], ["Si", 0.3333, 0.3333, 0.1105], ["Si", 0.5, 0.6667, 0.1105], ["Si", 0.5, 0.1667, 0.1105], ["Si", 0.6667, 0.5, 0.1105], ["Si", 0.8333, 0.8333, 0.1105], ["Si", 0.6667, 1.0, 0.1105], ["Si", 0.8333, 0.3333, 0.1105], ["Si", 0.0, 0.6667, 0.1105], ["Si", 0.0, 0.1667, 0.1105], ["C", 0.1667, 0.6667, 0.1243], ["C", 0.3333, 0.0, 0.1243], ["C", 0.1667, 0.1667, 0.1243], ["C", 0.3333, 0.5, 0.1243], ["C", 0.5, 0.8333, 0.1243], ["C", 0.5, 0.3333, 0.1243], ["C", 0.6667, 0.6667, 0.1243], ["C", 0.8333, 0.0, 0.1243], ["C", 0.6667, 0.1667, 0.1243], ["C", 0.8333, 0.5, 0.1243], ["C", 0.0, 0.8333, 0.1243], ["C", 0.0, 0.3333, 0.1243], ["Si", 0.1667, 0.6667, 0.1658], ["Si", 0.3333, 0.0, 0.1658], ["Si", 0.1667, 0.1667, 0.1658], ["Si", 0.3333, 0.5, 0.1658], ["Si", 0.5, 0.8333, 0.1658], ["Si", 0.5, 0.3333, 0.1658], ["Si", 0.6667, 0.6667, 0.1658], ["Si", 0.8333, 0.0, 0.1658], ["Si", 0.6667, 0.1667, 0.1658], ["Si", 0.8333, 0.5, 0.1658], ["Si", 0.0, 0.8333, 0.1658], ["Si", 0.0, 0.3333, 0.1658], ["C", 1.0, 0.5, 0.1794], ["C", 0.1667, 0.8333, 0.1794], ["C", 0.0, 0.0, 0.1794], ["C", 0.1667, 0.3333, 0.1794], ["C", 0.3333, 0.6667, 0.1794], ["C", 0.3333, 0.1667, 0.1794], ["C", 0.5, 0.5, 0.1794], ["C", 0.6667, 0.8333, 0.1794], ["C", 0.5, 1.0, 0.1794], ["C", 0.6667, 0.3333, 0.1794], ["C", 0.8333, 0.6667, 0.1794], ["C", 0.8333, 0.1667, 0.1794], ["Si", 1.0, 0.5, 0.221], ["Si", 0.1667, 0.8333, 0.221], ["Si", 0.0, 0.0, 0.221], ["Si", 0.1667, 0.3333, 0.221], ["Si", 0.3333, 0.6667, 0.221], ["Si", 0.3333, 0.1667, 0.221], ["Si", 0.5, 0.5, 0.221], ["Si", 0.6667, 0.8333, 0.221], ["Si", 0.5, 1.0, 0.221], ["Si", 0.6667, 0.3333, 0.221], ["Si", 0.8333, 0.6667, 0.221], ["Si", 0.8333, 0.1667, 0.221], ["C", 0.1667, 0.6667, 0.2348], ["C", 0.3333, 0.0, 0.2348], ["C", 0.1667, 0.1667, 0.2348], ["C", 0.3333, 0.5, 0.2348], ["C", 0.5, 0.8333, 0.2348], ["C", 0.5, 0.3333, 0.2348], ["C", 0.6667, 0.6667, 0.2348], ["C", 0.8333, 0.0, 0.2348], ["C", 0.6667, 0.1667, 0.2348], ["C", 0.8333, 0.5, 0.2348], ["C", 0.0, 0.8333, 0.2348], ["C", 0.0, 0.3333, 0.2348], ["H", 0.1667, 0.6667, 0.2583], ["H", 0.3333, 0.0, 0.2583], ["H", 0.1667, 0.1667, 0.2583], ["H", 0.3333, 0.5, 0.2583], ["H", 0.5, 0.8333, 0.2583], ["H", 0.5, 0.3333, 0.2583], ["H", 0.6667, 0.6667, 0.2583], ["H", 0.8333, 0.0, 0.2583], ["H", 0.6667, 0.1667, 0.2583], ["H", 0.8333, 0.5, 0.2583], ["H", 0.0, 0.8333, 0.2583], ["H", 0.0, 0.3333, 0.2583], ["O", 0.4963, 0.358, 0.9063], ["O", 0.499, 0.6522, 0.683], ["O", 0.6787, 0.5357, 0.8476], ["Mg", 0.3738, 0.5749, 0.8305], ["Hf", 0.1261, 0.3229, 0.774], ["Mg", 0.179, 0.3602, 0.7127], ["O", 0.1621, 0.1869, 0.7435], ["O", 0.829, 0.839, 0.6919], ["Mg", 0.8157, 0.657, 0.7179], ["O", 0.0065, 0.5151, 0.6383], ["O", 0.6805, 0.0335, 0.6897], ["O", 0.9685, 0.2261, 0.8032], ["Hf", 0.3446, 0.1907, 0.7223], ["Hf", 0.6723, 0.3301, 0.759], ["O", 0.3393, 0.504, 0.9196], ["O", 0.3389, 0.6805, 0.9632], ["O", 0.3284, 0.3228, 0.6902], ["Mg", 0.2707, 0.8741, 0.8658], ["Mg", 0.7895, 0.4643, 0.828], ["O", 0.9375, 0.6258, 0.8048], ["O", 0.4824, 0.1638, 0.6913], ["Mg", 0.6779, 0.5428, 0.8898], ["O", 0.2924, 0.3909, 0.8041], ["O", 0.6654, 0.8207, 0.965], ["Mg", 0.338, 0.5067, 0.6598], ["O", 0.0232, 0.659, 0.6969], ["O", 0.703, 0.0591, 0.8527], ["Hf", 0.9839, 0.9945, 0.72], ["Hf", 0.8273, 0.2069, 0.884], ["Hf", 0.6775, 0.6848, 0.6642], ["O", 0.8256, 0.6571, 0.6371], ["O", 0.9995, 0.0168, 0.6382], ["O", 0.4849, 0.6814, 0.7943], ["Mg", 0.8328, 0.8241, 0.9422], ["O", 0.1634, 0.3244, 0.9613], ["O", 0.8323, 0.1664, 0.9651], ["Mg", 0.1624, 0.1648, 0.6619], ["Mg", 0.3372, 0.01, 0.6613], ["Hf", 0.37, 0.3503, 0.9384], ["O", 0.0091, 0.3672, 0.9056], ["O", 0.3386, 0.9914, 0.9006], ["O", 0.1752, 0.0203, 0.6997], ["Mg", 0.4601, 0.4916, 0.7739], ["Mg", 0.5378, 0.8916, 0.8308], ["Hf", 0.1407, 0.6886, 0.8126], ["O", 0.6993, 0.3007, 0.8003], ["O", 0.4934, 0.8216, 0.7407], ["O", 0.3319, 0.1716, 0.6388], ["O", 0.6532, 0.6657, 0.7488], ["Mg", 0.0011, 0.3387, 0.6607], ["O", 0.9997, 0.1612, 0.6904], ["O", 0.7957, 0.8169, 0.7986], ["O", 0.3184, 0.4965, 0.745], ["Mg", 0.8415, 0.1804, 0.7173], ["Mg", 0.8336, 0.4996, 0.6627], ["O", 0.8982, 0.3794, 0.8519], ["O", 0.3726, 0.0318, 0.7441], ["Mg", 0.6854, 0.7019, 0.831], ["O", 0.9826, 0.828, 0.7418], ["O", 0.6789, 0.3397, 0.964], ["O", 0.4997, 0.8441, 0.9138], ["O", 0.6862, 0.5226, 0.6866], ["Mg", 0.9722, 0.1573, 0.9401], ["Mg", 0.6674, 0.1636, 0.9482], ["O", 0.8361, 0.6681, 0.9641], ["Mg", 0.3186, 0.659, 0.7662], ["Mg", 0.5072, 0.3423, 0.6646], ["Mg", 0.1698, 0.8436, 0.7272], ["Hf", 0.1803, 0.6812, 0.6678], ["O", 0.8373, 0.1746, 0.6375], ["O", 0.8483, 0.0526, 0.9051], ["O", 0.4901, 0.3372, 0.7539], ["O", 0.9847, 0.0005, 0.9622], ["O", 0.505, 0.5024, 0.6374], ["Mg", 0.8311, 0.0106, 0.6619], ["Mg", 0.8477, 0.5099, 0.9447], ["O", 0.0091, 0.5019, 0.9639], ["Mg", 0.7649, 0.1605, 0.8112], ["O", 0.8486, 0.3405, 0.6871], ["O", 0.0153, 0.3461, 0.739], ["O", 0.6823, 0.7178, 0.9105], ["Hf", 0.0313, 0.5601, 0.8819], ["O", 0.1705, 0.5, 0.6853], ["O", 0.1974, 0.5724, 0.8476], ["O", 0.8335, 0.0091, 0.7443], ["O", 0.6864, 0.8434, 0.6367], ["O", 0.4918, 0.9997, 0.964], ["O", 0.1693, 0.336, 0.6381], ["O", 0.5034, 0.5102, 0.9646], ["O", 0.6669, 0.3379, 0.6385], ["Mg", 0.4926, 0.6455, 0.7231], ["O", 0.1421, 0.5184, 0.7921], ["O", 0.1844, 0.8434, 0.9639], ["O", 0.504, 0.0225, 0.6384], ["O", 0.8576, 0.5432, 0.9026], ["O", 0.3368, 0.1832, 0.9638], ["Hf", 0.5091, 0.6889, 0.9348], ["O", 0.3466, 0.8852, 0.8263], ["Mg", 0.6666, 0.8808, 0.8854], ["Mg", 0.8742, 0.7119, 0.7756], ["Hf", 0.3262, 0.8582, 0.9337], ["Mg", 0.9646, 0.4782, 0.7187], ["O", 0.1857, 0.6767, 0.9118], ["Hf", 0.6753, 0.8539, 0.7703], ["Mg", 0.4085, 0.959, 0.7824], ["O", 0.0788, 0.7306, 0.8559], ["O", 0.1817, 0.8351, 0.6385], ["Mg", 0.4937, 0.1847, 0.8973], ["O", 0.6088, 0.983, 0.7928], ["O", 0.5533, 0.7435, 0.8527], ["O", 0.6722, 0.201, 0.907], ["Hf", 0.5135, 0.9913, 0.715], ["Mg", 0.1571, 0.4975, 0.9368], ["O", 0.3195, 0.6608, 0.6373], ["Mg", 0.6758, 0.1787, 0.6616], ["Mg", 0.0659, 0.391, 0.8288], ["O", 0.227, 0.7799, 0.7721], ["O", 0.8312, 0.5177, 0.7458], ["O", 0.6707, 0.1664, 0.7396], ["O", 0.3189, 0.8535, 0.6935]]}, "structure_after_r2scan": {"lattice_angstrom": [[9.228, 5.328, 0.0], [-9.228, 5.328, 0.0], [0.0, 0.0, 45.574]], "sites_fractional": [["Si", 0.0002, 0.5015, 0.6011], ["Si", 0.167, 0.8321, 0.6017], ["Si", 0.9981, 0.0, 0.6024], ["Si", 0.1658, 0.3309, 0.6014], ["Si", 0.3316, 0.6652, 0.6011], ["Si", 0.3314, 0.1652, 0.6018], ["Si", 0.5, 0.4982, 0.6006], ["Si", 0.668, 0.8343, 0.6006], ["Si", 0.5, 0.0018, 0.6024], ["Si", 0.6658, 0.3322, 0.6019], ["Si", 0.8325, 0.6648, 0.6014], ["Si", 0.8323, 0.1658, 0.601], ["C", 0.166, 0.6663, 0.5872], ["C", 0.3324, 0.9996, 0.588], ["C", 0.1659, 0.1655, 0.5878], ["C", 0.3329, 0.4986, 0.5877], ["C", 0.4993, 0.8335, 0.5885], ["C", 0.4992, 0.3313, 0.5879], ["C", 0.6661, 0.6658, 0.5873], ["C", 0.8334, 0.0006, 0.5871], ["C", 0.6666, 0.1668, 0.5877], ["C", 0.8326, 0.4985, 0.5878], ["C", 0.9998, 0.833, 0.5887], ["C", 0.0002, 0.3339, 0.5881], ["Si", 0.1663, 0.6666, 0.546], ["Si", 0.333, 0.9999, 0.5464], ["Si", 0.1665, 0.1662, 0.5463], ["Si", 0.3332, 0.4996, 0.5462], ["Si", 0.4998, 0.8336, 0.5465], ["Si", 0.4997, 0.3326, 0.5463], ["Si", 0.6665, 0.6664, 0.546], ["Si", 0.8335, 0.0002, 0.5461], ["Si", 0.6665, 0.1666, 0.5463], ["Si", 0.8331, 0.4995, 0.5462], ["Si", 0.0001, 0.8334, 0.5467], ["Si", 1.0, 0.3334, 0.5463], ["C", 0.1667, 0.5, 0.5324], ["C", 0.3333, 0.8333, 0.5324], ["C", 0.1667, 1.0, 0.5324], ["C", 0.3333, 0.3333, 0.5324], ["C", 0.5, 0.6667, 0.5324], ["C", 0.5, 0.1667, 0.5324], ["C", 0.6667, 0.5, 0.5324], ["C", 0.8333, 0.8333, 0.5324], ["C", 0.6667, 1.0, 0.5324], ["C", 0.8333, 0.3333, 0.5324], ["C", 0.0, 0.6667, 0.5324], ["C", 0.0, 0.1667, 0.5324], ["Si", 0.1667, 0.5, 0.4908], ["Si", 0.3333, 0.8333, 0.4908], ["Si", 0.1667, 1.0, 0.4908], ["Si", 0.3333, 0.3333, 0.4908], ["Si", 0.5, 0.6667, 0.4908], ["Si", 0.5, 0.1667, 0.4908], ["Si", 0.6667, 0.5, 0.4908], ["Si", 0.8333, 0.8333, 0.4908], ["Si", 0.6667, 1.0, 0.4908], ["Si", 0.8333, 0.3333, 0.4908], ["Si", 0.0, 0.6667, 0.4908], ["Si", 0.0, 0.1667, 0.4908], ["C", 0.1667, 0.6667, 0.477], ["C", 0.3333, 0.0, 0.477], ["C", 0.1667, 0.1667, 0.477], ["C", 0.3333, 0.5, 0.477], ["C", 0.5, 0.8333, 0.477], ["C", 0.5, 0.3333, 0.477], ["C", 0.6667, 0.6667, 0.477], ["C", 0.8333, 0.0, 0.477], ["C", 0.6667, 0.1667, 0.477], ["C", 0.8333, 0.5, 0.477], ["C", 0.0, 0.8333, 0.477], ["C", 0.0, 0.3333, 0.477], ["Si", 0.1667, 0.6667, 0.4356], ["Si", 0.3333, 0.0, 0.4356], ["Si", 0.1667, 0.1667, 0.4356], ["Si", 0.3333, 0.5, 0.4356], ["Si", 0.5, 0.8333, 0.4356], ["Si", 0.5, 0.3333, 0.4356], ["Si", 0.6667, 0.6667, 0.4356], ["Si", 0.8333, 0.0, 0.4356], ["Si", 0.6667, 0.1667, 0.4356], ["Si", 0.8333, 0.5, 0.4356], ["Si", 0.0, 0.8333, 0.4356], ["Si", 0.0, 0.3333, 0.4356], ["C", 1.0, 0.5, 0.4219], ["C", 0.1667, 0.8333, 0.4219], ["C", 0.0, 0.0, 0.4219], ["C", 0.1667, 0.3333, 0.4219], ["C", 0.3333, 0.6667, 0.4219], ["C", 0.3333, 0.1667, 0.4219], ["C", 0.5, 0.5, 0.4219], ["C", 0.6667, 0.8333, 0.4219], ["C", 0.5, 1.0, 0.4219], ["C", 0.6667, 0.3333, 0.4219], ["C", 0.8333, 0.6667, 0.4219], ["C", 0.8333, 0.1667, 0.4219], ["Si", 1.0, 0.5, 0.3803], ["Si", 0.1667, 0.8333, 0.3803], ["Si", 0.0, 0.0, 0.3803], ["Si", 0.1667, 0.3333, 0.3803], ["Si", 0.3333, 0.6667, 0.3803], ["Si", 0.3333, 0.1667, 0.3803], ["Si", 0.5, 0.5, 0.3803], ["Si", 0.6667, 0.8333, 0.3803], ["Si", 0.5, 1.0, 0.3803], ["Si", 0.6667, 0.3333, 0.3803], ["Si", 0.8333, 0.6667, 0.3803], ["Si", 0.8333, 0.1667, 0.3803], ["C", 0.1667, 0.6667, 0.3665], ["C", 0.3333, 0.0, 0.3665], ["C", 0.1667, 0.1667, 0.3665], ["C", 0.3333, 0.5, 0.3665], ["C", 0.5, 0.8333, 0.3665], ["C", 0.5, 0.3333, 0.3665], ["C", 0.6667, 0.6667, 0.3665], ["C", 0.8333, 0.0, 0.3665], ["C", 0.6667, 0.1667, 0.3665], ["C", 0.8333, 0.5, 0.3665], ["C", 0.0, 0.8333, 0.3665], ["C", 0.0, 0.3333, 0.3665], ["H", 0.1667, 0.6667, 0.343], ["H", 0.3333, 0.0, 0.343], ["H", 0.1667, 0.1667, 0.343], ["H", 0.3333, 0.5, 0.343], ["H", 0.5, 0.8333, 0.343], ["H", 0.5, 0.3333, 0.343], ["H", 0.6667, 0.6667, 0.343], ["H", 0.8333, 0.0, 0.343], ["H", 0.6667, 0.1667, 0.343], ["H", 0.8333, 0.5, 0.343], ["H", 0.0, 0.8333, 0.343], ["H", 0.0, 0.3333, 0.343], ["Si", 0.0028, 0.4997, 0.9996], ["Si", 0.1669, 0.8338, 0.9995], ["Si", 0.9982, 0.9999, 0.9982], ["Si", 0.165, 0.3294, 0.9991], ["Si", 0.3332, 0.6684, 0.0001], ["Si", 0.3327, 0.1659, 0.9999], ["Si", 0.5027, 0.5013, 0.0015], ["Si", 0.6666, 0.8326, 0.0007], ["Si", 0.4967, 0.9985, 0.0003], ["Si", 0.6685, 0.3357, 0.9999], ["Si", 0.8352, 0.6682, 0.9996], ["Si", 0.8328, 0.1657, 0.0005], ["C", 0.1674, 0.6672, 0.0137], ["C", 0.3325, 0.0003, 0.0138], ["C", 0.1654, 0.1651, 0.0131], ["C", 0.3324, 0.4994, 0.0128], ["C", 0.4998, 0.8333, 0.0137], ["C", 0.5005, 0.3335, 0.0137], ["C", 0.668, 0.6669, 0.0142], ["C", 0.8329, 0.9992, 0.0138], ["C", 0.6651, 0.1661, 0.0134], ["C", 0.8356, 0.5014, 0.0134], ["C", 0.0009, 0.8352, 0.0129], ["C", 0.0012, 0.3325, 0.0135], ["Si", 0.1667, 0.6668, 0.0551], ["Si", 0.333, 0.0001, 0.0552], ["Si", 0.1658, 0.1659, 0.0548], ["Si", 0.3325, 0.4996, 0.055], ["Si", 0.4999, 0.8334, 0.0553], ["Si", 0.5002, 0.3332, 0.0552], ["Si", 0.6672, 0.6666, 0.0554], ["Si", 0.8334, 0.9997, 0.0551], ["Si", 0.6662, 0.1664, 0.0551], ["Si", 0.8339, 0.5004, 0.055], ["Si", 0.0003, 0.8339, 0.0547], ["Si", 0.0005, 0.3331, 0.055], ["C", 0.1667, 0.5, 0.0689], ["C", 0.3333, 0.8333, 0.0689], ["C", 0.1667, 1.0, 0.0689], ["C", 0.3333, 0.3333, 0.0689], ["C", 0.5, 0.6667, 0.0689], ["C", 0.5, 0.1667, 0.0689], ["C", 0.6667, 0.5, 0.0689], ["C", 0.8333, 0.8333, 0.0689], ["C", 0.6667, 1.0, 0.0689], ["C", 0.8333, 0.3333, 0.0689], ["C", 0.0, 0.6667, 0.0689], ["C", 0.0, 0.1667, 0.0689], ["Si", 0.1667, 0.5, 0.1105], ["Si", 0.3333, 0.8333, 0.1105], ["Si", 0.1667, 1.0, 0.1105], ["Si", 0.3333, 0.3333, 0.1105], ["Si", 0.5, 0.6667, 0.1105], ["Si", 0.5, 0.1667, 0.1105], ["Si", 0.6667, 0.5, 0.1105], ["Si", 0.8333, 0.8333, 0.1105], ["Si", 0.6667, 1.0, 0.1105], ["Si", 0.8333, 0.3333, 0.1105], ["Si", 0.0, 0.6667, 0.1105], ["Si", 0.0, 0.1667, 0.1105], ["C", 0.1667, 0.6667, 0.1243], ["C", 0.3333, 0.0, 0.1243], ["C", 0.1667, 0.1667, 0.1243], ["C", 0.3333, 0.5, 0.1243], ["C", 0.5, 0.8333, 0.1243], ["C", 0.5, 0.3333, 0.1243], ["C", 0.6667, 0.6667, 0.1243], ["C", 0.8333, 0.0, 0.1243], ["C", 0.6667, 0.1667, 0.1243], ["C", 0.8333, 0.5, 0.1243], ["C", 0.0, 0.8333, 0.1243], ["C", 0.0, 0.3333, 0.1243], ["Si", 0.1667, 0.6667, 0.1658], ["Si", 0.3333, 0.0, 0.1658], ["Si", 0.1667, 0.1667, 0.1658], ["Si", 0.3333, 0.5, 0.1658], ["Si", 0.5, 0.8333, 0.1658], ["Si", 0.5, 0.3333, 0.1658], ["Si", 0.6667, 0.6667, 0.1658], ["Si", 0.8333, 0.0, 0.1658], ["Si", 0.6667, 0.1667, 0.1658], ["Si", 0.8333, 0.5, 0.1658], ["Si", 0.0, 0.8333, 0.1658], ["Si", 0.0, 0.3333, 0.1658], ["C", 1.0, 0.5, 0.1794], ["C", 0.1667, 0.8333, 0.1794], ["C", 0.0, 0.0, 0.1794], ["C", 0.1667, 0.3333, 0.1794], ["C", 0.3333, 0.6667, 0.1794], ["C", 0.3333, 0.1667, 0.1794], ["C", 0.5, 0.5, 0.1794], ["C", 0.6667, 0.8333, 0.1794], ["C", 0.5, 1.0, 0.1794], ["C", 0.6667, 0.3333, 0.1794], ["C", 0.8333, 0.6667, 0.1794], ["C", 0.8333, 0.1667, 0.1794], ["Si", 1.0, 0.5, 0.221], ["Si", 0.1667, 0.8333, 0.221], ["Si", 0.0, 0.0, 0.221], ["Si", 0.1667, 0.3333, 0.221], ["Si", 0.3333, 0.6667, 0.221], ["Si", 0.3333, 0.1667, 0.221], ["Si", 0.5, 0.5, 0.221], ["Si", 0.6667, 0.8333, 0.221], ["Si", 0.5, 1.0, 0.221], ["Si", 0.6667, 0.3333, 0.221], ["Si", 0.8333, 0.6667, 0.221], ["Si", 0.8333, 0.1667, 0.221], ["C", 0.1667, 0.6667, 0.2348], ["C", 0.3333, 0.0, 0.2348], ["C", 0.1667, 0.1667, 0.2348], ["C", 0.3333, 0.5, 0.2348], ["C", 0.5, 0.8333, 0.2348], ["C", 0.5, 0.3333, 0.2348], ["C", 0.6667, 0.6667, 0.2348], ["C", 0.8333, 0.0, 0.2348], ["C", 0.6667, 0.1667, 0.2348], ["C", 0.8333, 0.5, 0.2348], ["C", 0.0, 0.8333, 0.2348], ["C", 0.0, 0.3333, 0.2348], ["H", 0.1667, 0.6667, 0.2583], ["H", 0.3333, 0.0, 0.2583], ["H", 0.1667, 0.1667, 0.2583], ["H", 0.3333, 0.5, 0.2583], ["H", 0.5, 0.8333, 0.2583], ["H", 0.5, 0.3333, 0.2583], ["H", 0.6667, 0.6667, 0.2583], ["H", 0.8333, 0.0, 0.2583], ["H", 0.6667, 0.1667, 0.2583], ["H", 0.8333, 0.5, 0.2583], ["H", 0.0, 0.8333, 0.2583], ["H", 0.0, 0.3333, 0.2583], ["O", 0.4892, 0.3433, 0.9064], ["O", 0.4922, 0.6449, 0.6822], ["O", 0.6762, 0.5151, 0.8487], ["Mg", 0.3742, 0.5567, 0.8307], ["Hf", 0.1146, 0.3056, 0.7738], ["Mg", 0.1664, 0.3441, 0.7125], ["O", 0.1527, 0.1737, 0.743], ["O", 0.82, 0.8326, 0.6912], ["Mg", 0.7859, 0.6413, 0.72], ["O", 0.0023, 0.5074, 0.638], ["O", 0.6717, 0.0243, 0.6896], ["O", 0.9623, 0.2037, 0.804], ["Hf", 0.3369, 0.1781, 0.722], ["Hf", 0.666, 0.319, 0.7604], ["O", 0.3379, 0.4961, 0.9194], ["O", 0.3379, 0.6752, 0.9632], ["O", 0.3219, 0.3128, 0.6902], ["Mg", 0.2737, 0.8349, 0.8695], ["Mg", 0.788, 0.4447, 0.8294], ["O", 0.9348, 0.6094, 0.8072], ["O", 0.4744, 0.1535, 0.691], ["Mg", 0.6732, 0.5266, 0.8908], ["O", 0.2846, 0.3735, 0.8037], ["O", 0.6624, 0.8182, 0.9647], ["Mg", 0.3321, 0.4949, 0.6596], ["O", 0.0203, 0.6475, 0.6958], ["O", 0.7005, 0.0378, 0.8531], ["Hf", 0.9729, 0.9831, 0.7193], ["Hf", 0.8202, 0.185, 0.8846], ["Hf", 0.6709, 0.6766, 0.6637], ["O", 0.8209, 0.6509, 0.6371], ["O", 0.9953, 0.0107, 0.6378], ["O", 0.4717, 0.6667, 0.7937], ["Mg", 0.8321, 0.8288, 0.9416], ["O", 0.1646, 0.3229, 0.9618], ["O", 0.8292, 0.165, 0.9648], ["Mg", 0.1576, 0.1553, 0.6616], ["Mg", 0.3339, 0.0017, 0.66], ["Hf", 0.3676, 0.3431, 0.9386], ["O", 0.0047, 0.3432, 0.9076], ["O", 0.3328, 0.9754, 0.9011], ["O", 0.1658, 0.0111, 0.6984], ["Mg", 0.4484, 0.4774, 0.7725], ["Mg", 0.5349, 0.8688, 0.83], ["Hf", 0.1385, 0.6686, 0.8151], ["O", 0.6948, 0.2844, 0.8013], ["O", 0.4771, 0.8101, 0.741], ["O", 0.3285, 0.1651, 0.6384], ["O", 0.6274, 0.6488, 0.7459], ["Mg", 0.9955, 0.3298, 0.6606], ["O", 0.9924, 0.1528, 0.6902], ["O", 0.7856, 0.7869, 0.7961], ["O", 0.3022, 0.4814, 0.7449], ["Mg", 0.83, 0.1695, 0.7172], ["Mg", 0.8307, 0.4951, 0.663], ["O", 0.8967, 0.3578, 0.853], ["O", 0.3551, 0.0117, 0.743], ["Mg", 0.6953, 0.6849, 0.8314], ["O", 0.9725, 0.8145, 0.7403], ["O", 0.6775, 0.3387, 0.9639], ["O", 0.4931, 0.8299, 0.9125], ["O", 0.6791, 0.5139, 0.6864], ["Mg", 0.9713, 0.1594, 0.9397], ["Mg", 0.6642, 0.1628, 0.9481], ["O", 0.8357, 0.6703, 0.9637], ["Mg", 0.3033, 0.641, 0.7672], ["Mg", 0.5024, 0.334, 0.6642], ["Mg", 0.1549, 0.8346, 0.7215], ["Hf", 0.1767, 0.6701, 0.6664], ["O", 0.8327, 0.1678, 0.6373], ["O", 0.8438, 0.0322, 0.9058], ["O", 0.4827, 0.3217, 0.754], ["O", 0.9848, 0.0017, 0.9622], ["O", 0.5002, 0.4949, 0.6371], ["Mg", 0.8252, 0.0023, 0.6614], ["Mg", 0.8474, 0.5101, 0.9457], ["O", 0.0084, 0.4995, 0.9639], ["Mg", 0.7594, 0.1421, 0.8116], ["O", 0.8425, 0.3317, 0.687], ["O", 0.0023, 0.332, 0.7393], ["O", 0.679, 0.7053, 0.9105], ["Hf", 0.0257, 0.5374, 0.8834], ["O", 0.1669, 0.4898, 0.6851], ["O", 0.1964, 0.5489, 0.8492], ["O", 0.8215, 0.9937, 0.744], ["O", 0.6823, 0.8363, 0.6364], ["O", 0.4907, 0.9954, 0.9638], ["O", 0.1644, 0.3278, 0.6378], ["O", 0.5021, 0.5042, 0.9644], ["O", 0.6644, 0.3326, 0.6384], ["Mg", 0.4674, 0.6335, 0.7218], ["O", 0.1298, 0.497, 0.7931], ["O", 0.1805, 0.8374, 0.9638], ["O", 0.5017, 0.0176, 0.6378], ["O", 0.8531, 0.5247, 0.9033], ["O", 0.3358, 0.178, 0.964], ["Hf", 0.5077, 0.6805, 0.9347], ["O", 0.3448, 0.8583, 0.8289], ["Mg", 0.6617, 0.8626, 0.8848], ["Mg", 0.8942, 0.7023, 0.7761], ["Hf", 0.3241, 0.8493, 0.9347], ["Mg", 0.9559, 0.4692, 0.7189], ["O", 0.1854, 0.6658, 0.9117], ["Hf", 0.6647, 0.8328, 0.7694], ["Mg", 0.4032, 0.939, 0.7813], ["O", 0.076, 0.7071, 0.8579], ["O", 0.1788, 0.8272, 0.6379], ["Mg", 0.485, 0.1691, 0.8963], ["O", 0.6053, 0.9665, 0.7925], ["O", 0.5583, 0.7245, 0.8517], ["O", 0.6639, 0.1836, 0.9062], ["Hf", 0.503, 0.9802, 0.7145], ["Mg", 0.1579, 0.4907, 0.938], ["O", 0.3158, 0.6509, 0.6368], ["Mg", 0.6712, 0.1716, 0.6613], ["Mg", 0.0671, 0.3679, 0.8298], ["O", 0.2174, 0.7637, 0.7754], ["O", 0.8222, 0.5085, 0.7467], ["O", 0.6581, 0.1569, 0.7397], ["O", 0.3139, 0.8457, 0.6916]]}, "definitions": "The barrier for holes is the channel's valence edge less the insulator's, and that for electrons is the insulator's conduction edge less the channel's. By our own rule, the glass's valence edge passes over one filled level for every 20 anions, which in oxides usually puts it 0.2 to 0.7 eV under the highest, and with nitrogen can put it further. Its conduction edge passes over up to as many empty levels that are spread over fewer than ten atoms.", "run_times": ["r²SCAN and HSE06 on the channel's crystal (8 atoms): 8 s on 16 vCPUs (Intel Xeon).", "melt, quench and vibrations of the glass with PET-MAD, 6 runs (115 atoms): 2,476 to 5,601 s each on 4 vCPUs (AMD EPYC).", "r²SCAN relaxation of the glass in the DFT code, 6 runs (115 atoms): 113 to 581 s each on 16 vCPUs (AMD EPYC, Intel Xeon).", "levels of the glass in the DFT code, once with HSE06 and twice with dielectric-dependent PBE0, 6 runs (115 atoms): 352 to 670 s each on 16 vCPUs (AMD EPYC, Intel Xeon).", "melt and quench of the insulator on the channel with PET-MAD, 10 runs (288 atoms): 747 to 1,734 s each on 16 vCPUs (AMD EPYC, Intel Xeon).", "r²SCAN relaxation of the stack in the DFT code, 10 runs (384 atoms): 267 to 905 s each on 16 vCPUs (Intel Xeon)."]}